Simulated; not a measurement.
{"compound": "Cu2(C10H21N2)2", "formula": "C20H42Cu2N4", "g_per_mol": 465.7, "ligands_with_charges_guessed_from_their_bond_lengths": {"C10H21N2": "CCC(C)N=C(C)[N-]C(C)CC, bound by 2 N to 2 metal atoms"}, "crystal": "The start is a measured structure (at 193 K, Zhengwen Li et al., 2005, doi:10.1021/ic048492u; COD 4300853). Some of its sites were disordered, and only one of each was kept. As it's used here, it's in C2/c and is made of molecules, with 2 C20H42Cu2N4 in a primitive cell.", "method": "Plane-wave PAW DFT in VASP 6.6.1, at 520 eV, without spin–orbit coupling. rev-vdW-DF2 relaxed the crystal, with its cell and in its starting symmetry unless a mode at Γ proved clearly unstable, and the free molecule. r²SCAN-D4, r²SCAN+rVV10 and, in all but the dearest crystals, PBE0-D4 are single points on those structures. The compound is taken to stay this crystal and to evaporate whole: melting, other crystal forms, the loss of a ligand and decomposition weren't calculated, so a value doesn't show that it can be sublimed. Each molecule is in a cube that keeps it over 9 Å from its images, with a dipole correction. The crystal's k-mesh is 2×2×2 for its energies, in a primitive cell of 10.8×10.8×13.0 Å, and repeats over at least 10.5 Å for its relaxation. PBE0's exact exchange is cut off at 7 Å in both phases. No other size of molecule was tried in the vapour. Every method shares rev-vdW-DF2's harmonic vibrations. The crystal has no thermal expansion or disorder, which overstates the entropy of sublimation and the pressure. The gas is ideal, with one conformer and any mirror image. Above its melting point the real pressure is the liquid's, which is lower. The vibrations come from finite differences, of 0.007 Å in the gas and 0.015 Å in the crystal, in a cell of 136 atoms at one k-point, with Phonopy and no dipole–dipole correction. Imaginary modes count as real, and none as under 8 cm⁻¹. By our own approximation, each group that can turn has a weak further spring, so that its entropy tends to a free rotor's and doesn't grow without limit.", "known_errors": ["In a check against measurements, rev-vdW-DF2 met our marks for enthalpies and temperatures, but missed our mark for changes between like compounds. They're mostly halides, carbonyls, cyclopentadienyls and β-diketonates, with no amide or alkoxide. Some vibrations, single points and gases' shapes were redone after its first scores.", "On 69 measured crystals the enthalpy's mean error was 13% in rev-vdW-DF2, 13% in r²SCAN-D4, 19% in r²SCAN+rVV10 and 11% in PBE0-D4, with biases of +8%, +3%, +17% and +3%. Part of that is the measurements', as two of one compound differ by 13% on average, in the 39 that have several. In rev-vdW-DF2 the change between 92 like pairs was off by 14 kJ/mol (81% of its mean size), with the right sign in 40 of the 53 changes of 10 kJ/mol or more.", "On 29, the kelvins at which a measured pressure is reached were off by 8%, 12%, 8% and 12%, in that order of methods, and the pressures by a mean 1.0, 1.6, 1.0 and 1.7 powers of ten. For the 16 metal-organics, hypothetical packings included, log10 of the calculated pressure over the measured one averaged +1.2, +1.9, +0.1 and +2.4, and 9 M(acac)3's entropies of sublimation were 12 to 20% too high, which r²SCAN+rVV10's high enthalpies offset.", "Hypothetical packings were off by 24% in 25 enthalpies and 15% in 6 temperatures, in rev-vdW-DF2. The worst temperature, ZrBr4's, was off by -44%.", "A second DFT program, our DFT code, repeated 44 early crystals' static energies on the same structures. It differed by a mean 1.5% in r²SCAN+rVV10, but was always lower in rev-vdW-DF2: by 4 to 7% for compounds with carbon, and by up to 18% for halides.", "In small crystals, 680 eV (six tested) or finer grids (five) moved the static energies by 0.6% at most. Another 3 Å on the least vacuum and the mesh's least repeat (eleven) moved them by up to 0.3%, or 2% in SbI3. A larger cell for the vibrations moved six crystals' entropies by up to 1.6%, and their lowest optical modes by up to 7%, but in 39 whose first cell had forces of over 0.04 eV/Å it moved the entropy by up to 6%, and in 17 of those a low mode by 10 to 58%. ", "For a random 30 early molecules of over 35 atoms, a longer search of the gas's shapes, from another seed, gained at most 0.6 kJ/mol (0.3% of the static energy). "], "spin": {"net_unpaired_electrons": "0", "about": "No other spin of the crystal's own molecule was calculated. The monomer's spin was chosen separately."}, "sublimation": [{"change": "Cu2(C10H21N2)2, crystal → Cu2(C10H21N2)2, gas", "static_energy_kJ_per_mol": {"rev-vdW-DF2": 137.6, "r²SCAN-D4": 123.9, "r²SCAN+rVV10": 142.8, "PBE0-D4": 115.8, "range": "27.0 kJ/mol, 21% of their mean size"}, "enthalpy_at_298_K_kJ_per_mol": {"rev-vdW-DF2": 137.1, "r²SCAN-D4": 123.4, "r²SCAN+rVV10": 142.3, "PBE0-D4": 115.3, "range": "27.0 kJ/mol, 21% of their mean size"}, "entropy_at_298_K_and_1_bar_J_per_mol_K": 250, "zero_point_change_kJ_per_mol": -0.3}, {"change": "1/2 Cu2(C10H21N2)2, crystal → CuC10H21N2 (the monomer), gas", "static_energy_kJ_per_mol": {"rev-vdW-DF2": 286.5, "r²SCAN-D4": 301.0, "r²SCAN+rVV10": 312.8, "PBE0-D4": 273.7, "range": "39.1 kJ/mol, 13% of their mean size"}, "enthalpy_at_298_K_kJ_per_mol": {"rev-vdW-DF2": 281.0, "r²SCAN-D4": 295.5, "r²SCAN+rVV10": 307.2, "PBE0-D4": 268.1, "range": "39.1 kJ/mol, 14% of their mean size"}, "entropy_at_298_K_and_1_bar_J_per_mol_K": 252, "zero_point_change_kJ_per_mol": -6.6}], "vapour_pressure_over_the_crystal": {"°C": [25, 125, 175, 225], "log10_Pa": {"rev-vdW-DF2": [0.0], "r²SCAN-D4": [1.8, 5.0], "r²SCAN+rVV10": [-6.9, -0.7, 1.4, 3.0], "PBE0-D4": [-2.2, 2.9, 4.5, 5.9]}, "K_at_which_it_is_133_Pa_(1_Torr)": {"rev-vdW-DF2": 451, "r²SCAN-D4": 406, "r²SCAN+rVV10": 469, "PBE0-D4": 379, "range": "90 K, 21% of their mean size"}, "share_of_the_molecules_there": {"Cu2(C10H21N2)2": {"rev-vdW-DF2": 1.0, "r²SCAN-D4": 1.0, "r²SCAN+rVV10": 1.0, "PBE0-D4": 1.0}, "CuC10H21N2 (the monomer)": {"rev-vdW-DF2": 3e-17, "r²SCAN-D4": 9.5e-23, "r²SCAN+rVV10": 5.9e-19, "PBE0-D4": 1.1e-21}}}, "parts_of_the_first_static_energy_kJ_per_mol": {"parting_the_rigid_molecules_in_rev-vdW-DF2": 151.9, "their_relaxing_in_the_gas_in_rev-vdW-DF2": -14.4, "the_D4_term_of_r²SCAN-D4": 92.8, "the_D4_term_of_PBE0-D4": 148.2}, "in_rev-vdW-DF2": {"mean_bonds_Å": {"measured": {"Cu–N": 1.877, "Cu to Cu (bridged, and perhaps no bond)": 2.403}, "relaxed_crystal": {"Cu–N": 1.883, "Cu to Cu (bridged, and perhaps no bond)": 2.408}, "gas": {"Cu–N": 1.878, "Cu to Cu (bridged, and perhaps no bond)": 2.411}}, "crystal": {"stability": "In its first symmetry it had an imaginary mode at Γ, so it was pushed along that and relaxed again. That gained under 0.1 kJ/mol, so the first form was kept.", "density_g_per_cm3": 1.321, "short_contacts_between_molecules_Å": {"C···H": 2.84, "H···H": 2.34, "C···C": 3.73, "Cu···C": 3.53}, "lowest_optical_modes_at_Γ_cm-1": "26i 13i 18 19 24 27 28 35 35 37 38 41", "space_group": "C2/c", "hall_symbol": "-C 2yc", "cell_Å_and_degrees": [18.782, 10.853, 13.0, 90.0, 117.898, 90.0], "fractional_sites": "Cu 0.5000 0.4951 0.2500; Cu 0.5000 0.7170 0.2500; N 0.8960 0.9997 0.2371; N 0.3943 0.7136 0.2310; C 0.8595 0.1067 0.2346; C 0.7801 0.1053 0.2387; C 0.4043 0.3967 0.4604; C 0.4058 0.8817 0.4231; C 0.3602 0.2950 0.1475; C 0.3402 0.8827 0.0902; C 0.4084 0.3225 0.3637; C 0.4006 0.9230 0.3075; C 0.8609 0.8802 0.2420; C 0.3527 0.8327 0.2078; H 0.7660 0.1951 0.2629; H 0.7826 0.0388 0.3039; H 0.7297 0.0787 0.1541; H 0.4443 0.3575 0.5470; H 0.8430 0.8973 0.4521; H 0.9231 0.9929 0.4606; H 0.4430 0.9447 0.4947; H 0.4325 0.7890 0.4464; H 0.3455 0.8777 0.4183; H 0.3310 0.2065 0.1461; H 0.4224 0.2755 0.1637; H 0.8278 0.8381 0.0609; H 0.3058 0.8161 0.0206; H 0.3987 0.8976 0.0914; H 0.3071 0.9709 0.0689; H 0.3868 0.2276 0.3626; H 0.4719 0.3145 0.3814; H 0.4619 0.9314 0.3158; H 0.3729 0.0153 0.2830; H 0.7976 0.8916 0.2236; H 0.2922 0.8228 0.2013"}, "gas": {"Cu2(C10H21N2)2": {"search": "The learned potential OrbMol-v2 relaxed 40 shaken starts, with any groups turned, and no other isomer tried. DFT relaxed the shape that it has in the crystal's start, and the potential's lowest. They ended within 0.3 kJ/mol.", "ligand_atoms_at_bonding_distance": "Cu has 2 N (×2)", "dipole_D": 0.0, "symmetry_within_0.3_Å": {"symmetry_number": 2}, "lowest_modes_cm-1": "2 23 27 36 38 41 44 66 80 86 88 96", "structure_Å": "Cu -0.085 -0.064 -1.201; Cu 0.085 0.064 1.201; N -1.100 1.516 -1.170; N -0.935 1.639 1.146; N 0.935 -1.639 -1.146; N 1.100 -1.516 1.170; C -1.310 2.177 -0.023; C 1.310 -2.177 0.023; C -1.970 3.544 -0.048; C 1.970 -3.544 0.048; C -3.389 0.246 -2.624; C -2.987 0.547 3.034; C 2.987 -0.547 -3.034; C 3.389 -0.246 2.624; C -0.431 2.726 -3.214; C 0.006 3.053 2.937; C -0.006 -3.053 -2.937; C 0.431 -2.726 3.214; C -2.178 0.896 -3.289; C -1.700 1.254 3.450; C 1.700 -1.254 -3.450; C 2.178 -0.896 3.289; C -1.572 2.037 -2.458; C -1.225 2.297 2.427; C 1.225 -2.297 -2.427; C 1.572 -2.037 2.458; H -3.067 3.462 0.034; H -1.744 4.078 -0.978; H -1.619 4.171 0.779; H 1.744 -4.078 0.978; H 3.067 -3.462 -0.034; H 1.619 -4.171 -0.779; H -3.799 -0.567 -3.242; H -4.192 0.984 -2.462; H -3.115 -0.174 -1.643; H -3.300 -0.193 3.787; H -2.851 0.024 2.075; H -3.811 1.269 2.910; H 3.300 0.193 -3.787; H 3.811 -1.269 -2.910; H 2.851 -0.024 -2.075; H 3.115 0.174 1.643; H 4.192 -0.984 2.462; H 3.799 0.567 3.242; H -0.770 3.110 -4.190; H 0.390 2.011 -3.387; H -0.021 3.566 -2.631; H -0.195 3.541 3.905; H 0.324 3.824 2.217; H 0.849 2.354 3.067; H 0.195 -3.541 -3.905; H -0.849 -2.354 -3.067; H -0.324 -3.824 -2.217; H 0.770 -3.110 4.190; H 0.021 -3.566 2.631; H -0.390 -2.011 3.387; H -2.456 1.298 -4.279; H -1.392 0.136 -3.466; H -0.891 0.512 3.594; H -1.838 1.760 4.422; H 1.838 -1.760 -4.422; H 0.891 -0.512 -3.594; H 1.392 -0.136 3.466; H 2.456 -1.298 4.279; H -2.388 2.765 -2.303; H -2.060 3.010 2.312; H 2.060 -3.010 -2.312; H 2.388 -2.765 2.303"}, "CuC10H21N2 (the monomer)": {"search": "The learned potential OrbMol-v2 relaxed 40 shaken starts, with its groups turned and its ligands swung about the metal. DFT relaxed the shape that it has in the crystal's start, and the potential's lowest. They ended within 0.3 kJ/mol. A longer search with the potential, from another seed, then proposed a form. DFT relaxed that, which gained under 0.3 kJ/mol, if anything.", "net_unpaired_electrons": 0, "ligand_atoms_at_bonding_distance": "Cu has 2 N", "dipole_D": 0.53, "symmetry_within_0.3_Å": {"symmetry_number": 1, "is_chiral": true}, "lowest_modes_cm-1": "12 30 47 59 95 106 112 114 128 131 202 223", "structure_Å": "Cu -0.158 -0.905 -1.255; N 0.883 -0.752 0.442; N -0.196 0.951 -0.543; C 0.567 0.547 0.478; C 1.022 1.499 1.557; C -0.638 -1.470 2.946; C -2.969 1.949 -0.080; C 2.542 -2.464 0.907; C 0.324 2.894 -1.948; C 0.400 -2.346 2.249; C -2.046 2.384 -1.215; C 1.478 -1.539 1.500; C -0.560 2.323 -0.833; H 1.745 1.032 2.236; H 0.161 1.843 2.152; H 1.491 2.388 1.109; H -1.162 -0.828 2.221; H -0.165 -0.815 3.697; H -1.394 -2.079 3.463; H -4.026 1.979 -0.383; H -2.854 2.609 0.797; H -2.732 0.923 0.239; H 3.329 -1.881 0.407; H 2.082 -3.128 0.156; H 3.005 -3.089 1.686; H 0.050 3.935 -2.185; H 0.210 2.287 -2.861; H 1.386 2.870 -1.658; H -0.096 -3.007 1.514; H 0.898 -3.002 2.985; H -2.290 3.413 -1.532; H -2.195 1.732 -2.096; H 1.974 -0.880 2.242; H -0.430 2.951 0.072"}}}, "doubts": ["Some of these results are doubtful; see the notes after them."], "notes_on_the_results": {"doubts": ["The crystal's energy on its relaxation's coarser mesh and grids differs by 7% of the static energy, so the crystal's structure and any entropy are less sure.", "Free Cu2(C10H21N2)2 has 1 mode under 15 cm⁻¹ in size. Unless it's only a group's turning, such a mode swings too far in the harmonic model, and each may overstate the pressure two to four times."]}, "run_times": ["r²SCAN single point on a molecule, to choose its spin, in VASP (68 atoms): 67 s on 32 vCPUs (AMD EPYC).", "rev-vdW-DF2 relaxation of a crystal and its cell in VASP, 2 runs (136 atoms): 370 to 725 s each on 16 vCPUs (AMD EPYC).", "rev-vdW-DF2 force constants of a crystal by finite differences in VASP, 2 runs (136 atoms): 3,683 to 3,818 s each on 16 vCPUs (AMD EPYC).", "phonons and free energies from the force constants, in Phonopy (136 atoms): 5 s on 4 vCPUs (Intel Xeon).", "single points on a crystal, up to r²SCAN+rVV10, in VASP (136 atoms): 1,032 s on 16 vCPUs (AMD EPYC).", "single points on a crystal, up to PBE0, in VASP (136 atoms): 8,917 s on 32 vCPUs (Intel Xeon).", "rev-vdW-DF2 single point on a molecule in its crystal's shape, in VASP (68 atoms): 114 s on 32 vCPUs (AMD EPYC).", "a search of a molecule's shapes, with the learned potential OrbMol-v2, 3 runs (34 to 68 atoms): 118 to 415 s each on 8 vCPUs (AMD EPYC, Intel Xeon).", "rev-vdW-DF2 relaxation of a molecule in VASP, 2 runs (68 atoms): 627 to 2,599 s each on 32 vCPUs (AMD EPYC, Intel Xeon).", "rev-vdW-DF2 force constants of a molecule by finite differences in VASP, 5 runs (68 atoms): 908 to 1,911 s each on 32 vCPUs (AMD EPYC, Intel Xeon).", "single points on a molecule, up to r²SCAN+rVV10, in VASP (68 atoms): 515 s on 32 vCPUs (Intel Xeon).", "single points on a molecule, up to PBE0, in VASP (68 atoms): 690 s on 32 vCPUs (AMD EPYC).", "r²SCAN single point on a molecule, to choose its spin, in VASP, 2 runs (34 atoms): 62 to 171 s each on 16 vCPUs (AMD EPYC).", "rev-vdW-DF2 relaxation of a molecule in VASP, 3 runs (34 atoms): 622 to 1,451 s each on 16 vCPUs (AMD EPYC, Intel Xeon).", "rev-vdW-DF2 force constants of a molecule by finite differences in VASP, 4 runs (34 atoms): 2,110 to 2,457 s each on 16 vCPUs (AMD EPYC).", "single points on a molecule, up to r²SCAN+rVV10, in VASP (34 atoms): 366 s on 16 vCPUs (Intel Xeon).", "single points on a molecule, up to PBE0, in VASP (34 atoms): 318 s on 16 vCPUs (AMD EPYC)."]}